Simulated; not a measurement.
{"formula": "Ca2CuO2Br", "space_group": "R-3m", "property": "effective masses", "method": {"name": "r²SCAN without spin–orbit coupling or phonons, as the bare bands' conductivity masses, averaged over each edge's carriers at 300 K", "program": "The DFT code and BoltzTraP2 26.3.1", "known_error": "We have no test on bands as narrow as its holes', whose masses depend strongly on the functional, and whose real carriers often hop as small polarons, while in our tests the electrons' masses of 12 semiconductors were 8% off HSE06's."}, "notes": ["A carrier's mass is the harmonic mean over directions.", "The distance to the next band is the least at one k-point, among the states within 0.1 eV of the edge.", "Values are capped at 50 mₑ. A heavier mass is only rough, and the interpolation's noise can make it far too light.", "Coordinates of k are in the reciprocal axes of the conventional cell.", "The remaining notes are on the crystal's structure and ground state.", "r²SCAN binds monovalent Cu in oxides too weakly against divalent Cu and the metal, by about 0.1 eV for each Cu atom in our test against measurement. So it makes Cu₂O unstable against CuO and Cu, though the real one is stable.", "r²SCAN puts Cu's and Ag's filled d levels too high, so such a compound's gap is typically 0.8 to 1.5 eV too narrow, and can close."], "caution": "Some of these results are doubtful; see the notes after them.", "values": {"electron_mass_mₑ": 1.3, "electron_masses_by_direction_mₑ": {"in the ab plane": 0.93, "along c": 4.4}, "electron_density_of_states_mass_mₑ": 2.8, "effective_density_of_conduction_states_at_300_K_per_cm3": 1.2e+20, "conduction_bottom_at": "zone-boundary point k = (0.5, 0, 0.5)", "distance_to_the_next_conduction_band_eV": 1.73, "hole_mass_mₑ": 22, "hole_masses_by_direction_mₑ": {"in the ab plane": 16, "along c": "over 50"}, "hole_density_of_states_mass_mₑ": 31, "effective_density_of_valence_states_at_300_K_per_cm3": 4.3e+21, "valence_top_at": "zone-boundary point k = (0.5, 0, 0.5)", "distance_to_the_next_valence_band_eV": 0.01}, "structure": {"cell": {"a": 3.772, "c": 27.732}, "sites": [["Ca", "6c", 0, 0, 0.2463], ["Cu", "3a", 0, 0, 0], ["O", "6c", 0, 0, 0.065], ["Br", "3b", 0, 0, 0.5]], "relaxed_in": "r²SCAN", "starting_structure": "a calculated one, made by putting other elements into a structure from the Materials Project or the Crystallography Open Database and relaxing it with the learned potential PET-OMat"}, "ground_state": {"method": "r²SCAN", "program": "dft", "energy_above_hull_meV_per_atom": 18, "magnetic_order": "none"}, "notes_on_the_results": {"notes": ["Holes, whose edge lies at the zone-boundary point k = (0.5, 0, 0.5): 15.5 mₑ in the ab plane and 170 along c, with a harmonic mean of 22.3. Their density-of-states mass, with all bands and valleys, is 30.9 mₑ. At the edge's own wavevector, the next band lies 0.07 eV lower. Among the states within 0.1 eV of the edge, that vertical distance falls to about 0.01 eV.", "HSE06 puts the valence top near k = (0.4, 0.2, 0.5), so the holes' masses may differ from these."]}, "run_times": {"this_property": ["r²SCAN single point with band energies, 6 runs (6 atoms, 100 k-points): from 6 s (bands at 1 k-point) to 25 s (bands at 320 k-points) on 4 vCPUs (Intel Xeon), summing to 97 s.", "BoltzTraP2, band interpolation and Boltzmann transport (6 atoms, 4 bands, 483 irreducible k-points): 8 s on 4 vCPUs (AMD EPYC).", "Together these used 7.0 vCPU-minutes."]}}